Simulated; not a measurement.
{"formula": "CuP15", "space_group": "P-1", "property": "spin–orbit splittings at the band edges", "method": {"name": "r²SCAN with spin–orbit coupling", "program": "dft", "known_error": "In our tests on 11 semiconductors with no atom heavier than tellurium, r²SCAN's split-off energies were typically 5% under the measured ones (in Carrier and Wei, arXiv:cond-mat/0403409), while its gaps are usually too narrow, and its spin splittings have had only one test against measurement (Sakano et al., arXiv:1205.3005)."}, "notes": ["The bands, and so the gap, were made self-consistent with spin–orbit coupling, with no atom moved.", "The crystal has an inversion, which with time reversal keeps every level twofold, so no band's spins are split.", "Coordinates of k are in the reciprocal axes of the conventional cell.", "The remaining notes are on the crystal's structure and ground state.", "The gap in r²SCAN+rVV10 is typically 20 to 30% too narrow, by our tests."], "structure": {"cell": {"a": 6.981, "b": 8.866, "c": 10.96, "alpha": 101.86, "beta": 97.26, "gamma": 105.4}, "sites": [["Cu", "2i", 0.129, 0.2741, 0.4928], ["P", "2i", 0.0593, 0.4493, 0.2167], ["P", "2i", 0.0404, 0.8353, 0.3623], ["P", "2i", 0.1047, 0.658, 0.6455], ["P", "2i", 0.111, 0.2277, 0.841], ["P", "2i", 0.161, 0.837, 0.0756], ["P", "2i", 0.1881, 0.0902, 0.1617], ["P", "2i", 0.1862, 0.4904, 0.8987], ["P", "2i", 0.2466, 0.6822, 0.3429], ["P", "2i", 0.2557, 0.0893, 0.3668], ["P", "2i", 0.2947, 0.8848, 0.7806], ["P", "2i", 0.3278, 0.5299, 0.6034], ["P", "2i", 0.4063, 0.7825, 0.205], ["P", "2i", 0.4457, 0.5481, 0.8], ["P", "2i", 0.4755, 0.1925, 0.1055], ["P", "2i", 0.4592, 0.9913, 0.6473]], "relaxed_in": "r²SCAN+rVV10", "starting_structure": "a guess, made by putting other elements into another crystal's structure, and relaxing or resizing it with learned potentials"}, "values": {"r²SCAN_gap_without_the_coupling_eV": 1.31, "r²SCAN_gap_with_the_coupling_eV": 1.3, "valence_top_at": "near k = (0, 0.42, −0.63)", "conduction_bottom_at": "near k = (0.08, 0, 0.42)", "valence_spin_splitting_meV": 0, "valence_spin_splitting_coefficient_α_eV_Å": 0, "conduction_spin_splitting_meV": 0, "conduction_spin_splitting_coefficient_α_eV_Å": 0}, "ground_state": {"method": "r²SCAN+rVV10", "program": "dft", "energy_above_hull_meV_per_atom": 30, "magnetic_order": "none"}, "notes_on_the_results": {"notes": ["Without the coupling, neither edge is a threefold level that lies clear of the other bands, so no split-off energy is given."]}, "run_times": {"this_property": ["r²SCAN single point, 2 runs (32 atoms): 8 s (16 k-points) and 20 s (72 k-points) on 16 vCPUs (AMD EPYC).", "r²SCAN single point with band energies, 4 runs (32 atoms, 16 k-points): from 18 s (bands at 30 k-points) to 27 s (bands at 75 k-points) on 16 vCPUs (AMD EPYC), summing to 90 s.", "r²SCAN+SOC single point with band energies (32 atoms, 16 k-points, with a search for the band edges over many further k-points): 36 s on 16 vCPUs (AMD EPYC).", "Together these used 41 vCPU-minutes."]}}